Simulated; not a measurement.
{"formula": "Cs4PdP2Se8", "space_group": "P2_1/c", "property": "effective masses", "method": {"name": "r²SCAN+rVV10 without spin–orbit coupling or phonons, as the bare bands' conductivity masses, averaged over each edge's carriers at 300 K", "program": "The DFT code and BoltzTraP2 26.3.1"}, "notes": ["A carrier's mass is the harmonic mean over directions.", "The distance to the next band is the least at one k-point, among the states within 0.1 eV of the edge.", "Coordinates of k are in the reciprocal axes of the conventional cell.", "The remaining notes are on the crystal's structure and ground state.", "The gap in r²SCAN+rVV10 is typically 20 to 30% too narrow, by our tests."], "caution": "Some of these results are doubtful; see the notes after them.", "values": {"electron_mass_mₑ": 4.5, "electron_masses_by_direction_mₑ": {"along b": 2.3, "at 8° from the normal to the ab plane": 6.0, "at 8° from a": 17}, "electron_density_of_states_mass_mₑ": 5.9, "effective_density_of_conduction_states_at_300_K_per_cm3": 3.6e+20, "conduction_bottom_at": "zone-boundary point k = (0.5, 0, 0)", "distance_to_the_next_conduction_band_eV": 0.0, "hole_mass_mₑ": 2.3, "hole_masses_by_direction_mₑ": {"at 9° from a": 1.0, "at 9° from the normal to the ab plane": 5.3, "along b": 5.7}, "hole_density_of_states_mass_mₑ": 3.1, "effective_density_of_valence_states_at_300_K_per_cm3": 1.4e+20, "valence_top_at": "Γ", "distance_to_the_next_valence_band_eV": 0.0}, "structure": {"cell": {"a": 7.481, "b": 13.326, "c": 10.002, "beta": 91.68}, "sites": [["Cs", "4e", 0.2326, 0.1588, 0.5343], ["Cs", "4e", 0.317, 0.6327, 0.3186], ["Pd", "2a", 0, 0, 0], ["P", "4e", 0.265, 0.5807, 0.7436], ["Se", "4e", 0.0254, 0.6511, 0.64], ["Se", "4e", 0.1897, 0.0767, 0.1782], ["Se", "4e", 0.2616, 0.6067, 0.9566], ["Se", "4e", 0.4849, 0.1269, 0.8419]], "relaxed_in": "r²SCAN+rVV10", "starting_structure": "a calculated one from the Materials Project"}, "ground_state": {"method": "r²SCAN+rVV10", "program": "dft", "energy_above_hull_meV_per_atom": 0, "magnetic_order": "none"}, "notes_on_the_results": {"on_the_method": {"known_error": "We have no test on bands as narrow as its electrons', whose masses depend strongly on the functional, and whose real carriers often hop as small polarons, while in our tests the holes' masses of nine semiconductors were 13% off HSE06's."}}, "run_times": {"this_property": ["r²SCAN+rVV10 single point with band energies, 7 runs (30 atoms, 12 k-points): from 12 s (bands at 1 k-point) to 2.2 min (bands at 320 k-points) on 16 vCPUs (AMD EPYC), summing to 7.6 min.", "BoltzTraP2, band interpolation and Boltzmann transport (30 atoms, 11 bands, 399 irreducible k-points): 8 s on 4 vCPUs (AMD EPYC).", "Together these used 2.0 vCPU-hours."]}}